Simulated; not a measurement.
{"molecule": "TiCp2Me2", "what": "How bis(cyclopentadienyl)dimethyltitanium ionises, takes up an electron and breaks into ions, in the gas", "formula": "C12H16Ti", "ligands": {"Cp": "cyclopentadienyl", "Me": "methyl"}, "about": "Each species is calculated as one molecule in vacuum, in its lowest form found. Molecules are chosen to fill series, and some have never been made.", "series": ["The ions of MCp2Me2, in the gas", "The ions of TiCpₙMe2, in the gas", "The ions of TiCp₄₋ₙMeₙ, in the gas", "The ions of TiCp2Meₙ, in the gas", "Ions by the loss of Cp from MCp2Me2, in the gas", "Ions by the loss of Cp from TiCp2Meₙ, in the gas", "Ions by the loss of Me from MCp2Me2, in the gas", "Ions by the loss of Me from TiCpₙMe2, in the gas", "Ions by the loss of Me from TiCp₄₋ₙMeₙ, in the gas"], "method": {"program": "PySCF 2.15.1, with density fitting. Our own code converges most of its orbitals, by direct minimisation, moves the atoms, and does some of its sums in a faster order.", "structures": "Relaxed in ωB97X-D3(BJ) and def2-TZVP (def2-SVP on C and H past 12 atoms), with core potentials beyond Kr, and with diffuse s and p functions for an anion. Differences of its forces gave the harmonic vibrations. Hirshfeld's charges and spins rest on spherical, spin-restricted Hartree–Fock atoms in their ground configurations, with fractional fillings.", "search": "A neutral's shapes, conformers and spins were searched with the learned potential OrbMol-v2, and then with DFT. Each ion was relaxed in its likely spins, first in def2-SVP, from the neutral's structure, from forms that the potential proposed and, with up to 8 atoms, from stretched and bent ones. It's the lowest form that any start reached, even if its bonds changed. Other isomers weren't searched for, and may lie lower.", "energies": "Differences of single points on those structures, with all electrons and scalar relativity (X2C), in x2c-TZVPPall with diffuse s, p and d functions (on H, x2c-TZVPall with a diffuse s). Each electronic state is the lowest found in ωB97X-D3(BJ), and the other methods start from it. Open shells are unrestricted, and so is a singlet where that was found to lower it. The main method is ωB97M-V, whose VV10 term is added after convergence, and B2GP-PLYP is a double hybrid. Each species has the spin that is lowest in ωB97M-V, unless all three other functionals put another lower. PBE0, and r²SCAN more so, tend to spread a hole or an extra electron too widely, which makes such ions too stable. An anion counts only if it holds its electron, in ωB97M-V and at its own structure, since the energy of one that doesn't depends on the basis.", "shared_terms": "Every method's value includes the same spin–orbit shift, from two-component X2C with Boettger's screening, in a split-valence basis, with 30% exact and 70% non-collinear Slater exchange, whose spin part is scaled where a transition metal's spin would otherwise change. In tests that scaling itself lowered a state by up to 0.14 eV (2% of an ionisation energy), and which states had it isn't recorded. The shift can also miss much of a degenerate level's lowering, which matters most in small radicals of heavy metals. Adiabatic values and thresholds are for 0 K, with the same unscaled zero-point energies. Vertical ones have none. An affinity is positive where the anion lies below the neutral.", "neutrals_whose_search_was_refined_in_PBE0-D3(BJ)_in_dft": ["TiCp2Me2", "TiCpMe2", "Cp", "TiCp2Me", "CH3"]}, "checks_against_measurements": ["On 24 measured vertical ionisation energies of transition metals' compounds (d⁰ and d¹⁰ halides and oxides, metallocenes and two carbonyls), ωB97M-V is off by a mean of 0.22 eV (2.3%), which passes the limit of 5% that was set beforehand, as do its trends. It had no case like this one, so this counts as unchecked.", "On 23 measured adiabatic ionisation energies of transition metals' compounds (small oxides, carbonyls, Cp compounds and three monofluorides), ωB97M-V is off by a mean of 0.22 eV (2.9%), which passes the limit of 5% that was set beforehand, as do its trends. It had no case like this one, so this counts as unchecked.", "On 36 measured adiabatic electron affinities of transition metals' compounds (mostly oxides and carbonyls, with only two halides), ωB97M-V is off by a mean of 0.20 eV (9.8%), which passes the limit of 12% that was set beforehand, as do its trends. It had no case like this one, so this counts as unchecked.", "On 14 measured vertical detachment energies (two thirds of them of metal halides' closed-shell anions), ωB97M-V is off by a mean of 0.13 eV (2.7%), but that is too few to judge. It gave no value for 1 more. Its mean signed error is -2.0%, and its largest is 0.22 eV. Its differences between related molecules are 17% off, and 5 of the 5 that are clearly not zero have the right sign. The other methods' mean errors are PBE0-D3(BJ) 11.1% on 14, r²SCAN-D4 15.0% on 14, B2GP-PLYP-D3(BJ) 5.4% on 14, CCSD(T) 1.2% on 14.", "On 16 measured thresholds of dissociative ionisation (of halomethanes, three hydrides and three carbonyls), ωB97M-V is off by a mean of 0.25 eV (2.1%), which passes the limit of 3% that was set beforehand, as do its trends. It had no case like this one, so this counts as unchecked.", "Vertical affinities and the other thresholds have no check of their own."], "check_of_the_search": "120 of these molecules, of up to 25 atoms, were drawn at random and calculated again from other starts, with twice the search. Of 63 main-group ones, 59 kept their ionisation energies and adiabatic affinity within 0.05 eV (about 0.5% of an ionisation energy), and in 1 a value changed by over 0.2 eV or only one search found the ion. Of 57 with a transition metal, 54 kept their ionisation energies and adiabatic affinity within 0.05 eV (about 0.5% of an ionisation energy), and in none a value changed by over 0.2 eV or only one search found the ion.", "check_in_a_second_code": "Psi4 1.11 repeated ωB97M-V's single points for 56 small molecules drawn at random, from its own first guess and with no search for the electronic state. Of 99 adiabatic ionisation energies and affinities, 88 agree within 0.02 eV (about 0.2% of an ionisation energy, or 1% of an affinity), and 9 differ by over 0.1 eV. In 8 of those Psi4's total energies are the higher, as they would be if it stopped in a higher state. The median difference is 0.3 meV. ", "doubts": ["For 53 smaller compounds of Ti(IV), ωB97M-V's adiabatic affinities were a median 0.24 eV (14%) above CCSD(T)'s, its covalent bond energies 0.31 eV (8%) below, and its thresholds of attachment 0.37 eV (15%) below. The double hybrid's medians were within about 0.1 eV."], "ionisation": {"vertical_ionisation_energy": {"eV": {"ωB97M-V": 8.33, "PBE0-D3(BJ)": 8.07, "r²SCAN-D4": 7.94, "B2GP-PLYP-D3(BJ)": 8.24}, "agreement": "They agree on its sign, and span 0.39 eV (5% of ωB97M-V's).", "of_which_eV": {"spin–orbit": 0.0}}, "adiabatic_ionisation_energy": {"eV": {"ωB97M-V": 7.61, "PBE0-D3(BJ)": 7.46, "r²SCAN-D4": 7.43, "B2GP-PLYP-D3(BJ)": 7.51}, "agreement": "They agree on its sign, and span 0.18 eV (2% of ωB97M-V's).", "of_which_eV": {"zero-point": -0.06, "spin–orbit": 0.0}}, "the_ion's_relaxation_from_the_neutral's_structure_in_ωB97M-V_eV": -0.67, "the_orbital_that_is_emptied_in_ωB97M-V": {"percent_on": {"C 2p": 82, "Ti 3d": 13}, "rms_radius_Å": 2.4, "without_that_electron_it_is_a": "doublet"}}, "attachment": {"vertical_electron_affinity": {"eV": {"ωB97M-V": 0.48, "PBE0-D3(BJ)": 0.39, "r²SCAN-D4": 0.3, "B2GP-PLYP-D3(BJ)": 0.07}, "agreement": "They agree on its sign, and span 0.41 eV (85% of ωB97M-V's).", "of_which_eV": {"spin–orbit": 0.0}}, "adiabatic_electron_affinity": {"eV": {"ωB97M-V": 0.87, "PBE0-D3(BJ)": 0.75, "r²SCAN-D4": 0.7, "B2GP-PLYP-D3(BJ)": 0.44}, "agreement": "They agree on its sign, and span 0.43 eV (49% of ωB97M-V's).", "of_which_eV": {"zero-point": 0.15, "spin–orbit": 0.0}}, "anion's_vertical_detachment_energy": {"eV": {"ωB97M-V": 0.93, "PBE0-D3(BJ)": 0.82, "r²SCAN-D4": 0.7, "B2GP-PLYP-D3(BJ)": 0.46}, "agreement": "They agree on its sign, and span 0.47 eV (51% of ωB97M-V's).", "of_which_eV": {"spin–orbit": 0.0}}, "the_ion's_relaxation_from_the_neutral's_structure_in_ωB97M-V_eV": -0.25, "the_extra_electron's_orbital_in_the_relaxed_anion_in_ωB97M-V": {"percent_on": {"Ti 3d": 84, "C 2p": 9}, "rms_radius_Å": 1.4, "without_that_electron_it_is_a": "singlet"}}, "breaking": {"a_threshold_is": "The least energy that an electron has to bring, for two parts at rest in their lowest forms. An ion can appear later than that, since no barrier or rate of breaking is calculated, and attachment happens only at the molecule's resonances, which aren't calculated either. A negative threshold means that the step gives out energy. To break a bond into neutrals or an ion pair, an electron usually has to excite the molecule first, which can take several eV more than the energy given. Only the breaks that are listed were calculated, and another, such as one within a ligand or the loss of H2 or HX, may need less.", "breaks": [{"parts": [{"species": "TiCpMe2", "name": "(cyclopentadienyl)dimethyltitanium", "spins": {"TiCpMe2": "doublet", "TiCpMe2⁺": "singlet", "TiCpMe2⁻": "triplet"}, "in_ωB97M-V_eV": {"adiabatic ionisation energy": 6.77, "adiabatic electron affinity": 0.63}}, {"species": "Cp", "name": "cyclopentadienyl radical", "spins": {"Cp": "doublet", "Cp⁺": "triplet", "Cp⁻": "singlet"}, "in_ωB97M-V_eV": {"adiabatic ionisation energy": 8.32, "adiabatic electron affinity": 1.78}}], "thresholds": [{"bond dissociation energy at 0 K": "TiCp2Me2 → TiCpMe2 + Cp", "eV": {"ωB97M-V": 3.06, "PBE0-D3(BJ)": 3.08, "r²SCAN-D4": 3.19, "B2GP-PLYP-D3(BJ)": 3.61}, "agreement": "They agree on its sign, and span 0.55 eV (18% of ωB97M-V's).", "of_which_eV": {"zero-point": -0.37, "spin–orbit": 0.0}}, {"dissociative ionisation": "e⁻ + TiCp2Me2 → TiCpMe2⁺ + Cp + 2 e⁻", "eV": {"ωB97M-V": 9.83, "PBE0-D3(BJ)": 9.71, "r²SCAN-D4": 9.64, "B2GP-PLYP-D3(BJ)": 10.11}, "agreement": "They agree on its sign, and span 0.47 eV (5% of ωB97M-V's).", "of_which_eV": {"zero-point": -0.31, "spin–orbit": 0.0}, "dissociation_energy_of_TiCp2Me2⁺_into_these_in_ωB97M-V_eV": 2.22}, {"dissociative ionisation": "e⁻ + TiCp2Me2 → TiCpMe2 + Cp⁺ + 2 e⁻", "eV": {"ωB97M-V": 11.38, "PBE0-D3(BJ)": 11.33, "r²SCAN-D4": 11.39, "B2GP-PLYP-D3(BJ)": 11.8}, "agreement": "They agree on its sign, and span 0.47 eV (4% of ωB97M-V's).", "of_which_eV": {"zero-point": -0.29, "spin–orbit": 0.0}, "dissociation_energy_of_TiCp2Me2⁺_into_these_in_ωB97M-V_eV": 3.77}, {"dissociative attachment": "e⁻ + TiCp2Me2 → TiCpMe2⁻ + Cp", "eV": {"ωB97M-V": 2.43, "PBE0-D3(BJ)": 2.49, "r²SCAN-D4": 2.6, "B2GP-PLYP-D3(BJ)": 3.12}, "agreement": "They agree on its sign, and span 0.69 eV (28% of ωB97M-V's).", "of_which_eV": {"zero-point": -0.45, "spin–orbit": 0.0}, "dissociation_energy_of_TiCp2Me2⁻_into_these_in_ωB97M-V_eV": 3.3}, {"dissociative attachment": "e⁻ + TiCp2Me2 → TiCpMe2 + Cp⁻", "eV": {"ωB97M-V": 1.28, "PBE0-D3(BJ)": 1.35, "r²SCAN-D4": 1.5, "B2GP-PLYP-D3(BJ)": 1.77}, "agreement": "They agree on its sign, and span 0.49 eV (38% of ωB97M-V's).", "of_which_eV": {"zero-point": -0.36, "spin–orbit": 0.0}, "dissociation_energy_of_TiCp2Me2⁻_into_these_in_ωB97M-V_eV": 2.15}, {"ion pair": "e⁻ + TiCp2Me2 → TiCpMe2⁺ + Cp⁻ + e⁻", "eV": {"ωB97M-V": 8.05, "PBE0-D3(BJ)": 7.97, "r²SCAN-D4": 7.96, "B2GP-PLYP-D3(BJ)": 8.28}, "agreement": "They agree on its sign, and span 0.32 eV (4% of ωB97M-V's).", "of_which_eV": {"zero-point": -0.3, "spin–orbit": 0.0}}]}, {"parts": [{"species": "TiCp2Me", "name": "bis(cyclopentadienyl)(methyl)titanium", "spins": {"TiCp2Me": "doublet", "TiCp2Me⁺": "singlet", "TiCp2Me⁻": "triplet"}, "in_ωB97M-V_eV": {"adiabatic ionisation energy": 6.38, "adiabatic electron affinity": 0.37}}, {"species": "CH3", "name": "methyl radical", "spins": {"CH3": "doublet", "CH3⁺": "singlet", "CH3⁻": "singlet"}, "in_ωB97M-V_eV": {"adiabatic ionisation energy": 9.74, "adiabatic electron affinity": 0.05}}], "thresholds": [{"bond dissociation energy at 0 K": "TiCp2Me2 → TiCp2Me + CH3", "eV": {"ωB97M-V": 1.64, "PBE0-D3(BJ)": 1.63, "r²SCAN-D4": 1.68, "B2GP-PLYP-D3(BJ)": 1.97}, "agreement": "They agree on its sign, and span 0.34 eV (21% of ωB97M-V's).", "of_which_eV": {"zero-point": -0.24, "spin–orbit": 0.0}}, {"dissociative ionisation": "e⁻ + TiCp2Me2 → TiCp2Me⁺ + CH3 + 2 e⁻", "eV": {"ωB97M-V": 8.02, "PBE0-D3(BJ)": 7.89, "r²SCAN-D4": 7.85, "B2GP-PLYP-D3(BJ)": 7.92}, "agreement": "They agree on its sign, and span 0.17 eV (2% of ωB97M-V's).", "of_which_eV": {"zero-point": -0.18, "spin–orbit": 0.0}, "dissociation_energy_of_TiCp2Me2⁺_into_these_in_ωB97M-V_eV": 0.41}, {"dissociative ionisation": "e⁻ + TiCp2Me2 → TiCp2Me + CH3⁺ + 2 e⁻", "eV": {"ωB97M-V": 11.38, "PBE0-D3(BJ)": 11.63, "r²SCAN-D4": 11.83, "B2GP-PLYP-D3(BJ)": 11.74}, "agreement": "They agree on its sign, and span 0.45 eV (4% of ωB97M-V's).", "of_which_eV": {"zero-point": -0.2, "spin–orbit": 0.0}, "dissociation_energy_of_TiCp2Me2⁺_into_these_in_ωB97M-V_eV": 3.77}, {"dissociative attachment": "e⁻ + TiCp2Me2 → TiCp2Me⁻ + CH3", "eV": {"ωB97M-V": 1.27, "PBE0-D3(BJ)": 1.28, "r²SCAN-D4": 1.28, "B2GP-PLYP-D3(BJ)": 1.77}, "agreement": "They agree on its sign, and span 0.50 eV (39% of ωB97M-V's).", "of_which_eV": {"zero-point": -0.36, "spin–orbit": 0.0}, "dissociation_energy_of_TiCp2Me2⁻_into_these_in_ωB97M-V_eV": 2.15}, {"dissociative attachment": "e⁻ + TiCp2Me2 → TiCp2Me + CH3⁻", "eV": {"ωB97M-V": 1.59, "PBE0-D3(BJ)": 1.71, "r²SCAN-D4": 1.81, "B2GP-PLYP-D3(BJ)": 2.01}, "agreement": "They agree on its sign, and span 0.42 eV (26% of ωB97M-V's).", "of_which_eV": {"zero-point": -0.27, "spin–orbit": 0.0}, "dissociation_energy_of_TiCp2Me2⁻_into_these_in_ωB97M-V_eV": 2.46}, {"ion pair": "e⁻ + TiCp2Me2 → TiCp2Me⁺ + CH3⁻ + e⁻", "eV": {"ωB97M-V": 7.97, "PBE0-D3(BJ)": 7.97, "r²SCAN-D4": 7.98, "B2GP-PLYP-D3(BJ)": 7.97}, "agreement": "They agree on its sign, and span 0.01 eV (0% of ωB97M-V's).", "of_which_eV": {"zero-point": -0.21, "spin–orbit": 0.0}}]}], "notes": ["In ωB97M-V the lowest dissociative ionisation here is e⁻ + TiCp2Me2 → TiCp2Me⁺ + CH3 + 2 e⁻, at 8.02 eV. It's the lowest in the other methods too.", "In ωB97M-V the lowest dissociative attachment here is e⁻ + TiCp2Me2 → TiCp2Me⁻ + CH3, at 1.27 eV. It's the lowest in the other methods too."]}, "structures": [{"species": "TiCp2Me2", "spin": "singlet", "in_ωB97X-D3(BJ)": {"parts": [{"part": "Ti", "count": 1, "Hirshfeld_charge_e": 0.34}, {"part": "Cp", "count": 2, "distances_Å": {"Ti–C": [2.362, 2.372, 2.392, 2.393, 2.399]}, "Hirshfeld_charge_e": 0.02}, {"part": "Me", "count": 2, "distances_Å": {"Ti–C": 2.14}, "Hirshfeld_charge_e": -0.19}], "angles_degrees": {"C–Ti–C": [90], "C–Ti–Cp": [106], "Cp–Ti–Cp": [135]}, "zero_point_energy_eV": 6.659, "atoms_Å": "Ti 0.000 0.000 0.000; C 2.172 -1.002 0.062; C 1.331 -1.830 -0.713; C 0.312 -2.337 0.137; C 0.541 -1.833 1.439; C 1.680 -1.001 1.390; H 3.030 -0.439 -0.302; H 1.444 -2.043 -1.774; H -0.490 -3.014 -0.152; H -0.070 -2.031 2.317; H 2.084 -0.426 2.221; C -2.227 0.146 -0.864; C -1.494 -0.733 -1.691; C -0.460 0.013 -2.317; C -0.572 1.356 -1.886; C -1.653 1.435 -0.982; H -3.066 -0.124 -0.225; H -1.688 -1.796 -1.827; H 0.275 -0.370 -3.023; H 0.078 2.178 -2.179; H -1.964 2.325 -0.438; C -1.072 0.454 1.795; H -0.378 0.493 2.650; H -1.567 1.433 1.710; H -1.848 -0.297 2.024; C 1.213 1.743 0.263; H 0.580 2.644 0.291; H 1.768 1.685 1.212; H 1.948 1.871 -0.550"}}, {"species": "TiCp2Me2⁺", "spin": "doublet", "⟨S²⟩_in_ωB97M-V": 0.76, "starts_relaxed": {"by the learned potential": 28, "by DFT": 2}, "in_ωB97X-D3(BJ)": {"parts": [{"part": "Ti", "count": 1, "Hirshfeld_charge_e": 0.39, "Hirshfeld_spin": 0.21}, {"part": "Cp", "count": 1, "distances_Å": {"Ti–C": [2.314, 2.327, 2.344, 2.35, 2.355]}, "Hirshfeld_charge_e": 0.24, "Hirshfeld_spin": 0.01}, {"part": "Cp", "count": 1, "distances_Å": {"Ti–C": [2.312, 2.34, 2.342, 2.342, 2.349]}, "Hirshfeld_charge_e": 0.25, "Hirshfeld_spin": 0.01}, {"part": "Me", "count": 1, "distances_Å": {"Ti–C": 2.121}, "Hirshfeld_charge_e": -0.11, "Hirshfeld_spin": 0.0}, {"part": "Me", "count": 1, "distances_Å": {"Ti–C": 2.624}, "Hirshfeld_charge_e": 0.23, "Hirshfeld_spin": 0.78}], "angles_degrees": {"C–Ti–C": [79], "C–Ti–Cp": [105, 107, 108], "Cp–Ti–Cp": [136]}, "zero_point_energy_eV": 6.601, "atoms_Å": "Ti 0.000 0.000 0.000; C 1.423 -1.662 -0.791; C 0.394 -2.280 -0.026; C 0.539 -1.861 1.320; C 1.638 -0.973 1.384; C 2.187 -0.856 0.081; H 1.606 -1.800 -1.856; H -0.353 -2.979 -0.402; H -0.096 -2.151 2.157; H 2.000 -0.473 2.282; H 3.054 -0.258 -0.201; C -0.479 0.842 -2.133; C -1.212 1.612 -1.186; C -2.144 0.762 -0.553; C -1.969 -0.545 -1.082; C -0.966 -0.480 -2.086; H 0.313 1.208 -2.789; H -1.095 2.679 -0.997; H -2.868 1.052 0.205; H -2.539 -1.430 -0.799; H -0.623 -1.312 -2.699; C -0.766 0.683 1.857; H -0.020 0.669 2.663; H -1.214 1.686 1.803; H -1.568 -0.022 2.140; C 1.444 2.160 0.372; H 1.825 2.064 -0.652; H 0.677 2.910 0.575; H 2.091 1.859 1.198"}}, {"species": "TiCp2Me2⁻", "spin": "doublet", "⟨S²⟩_in_ωB97M-V": 0.75, "starts_relaxed": {"by the learned potential": 28, "by DFT": 2}, "in_ωB97X-D3(BJ)": {"parts": [{"part": "Ti", "count": 1, "Hirshfeld_charge_e": 0.26, "Hirshfeld_spin": 0.84}, {"part": "Cp", "count": 1, "distances_Å": {"Ti–C": [2.41, 2.432, 2.433, 2.452, 2.452]}, "Hirshfeld_charge_e": -0.29, "Hirshfeld_spin": 0.06}, {"part": "Cp", "count": 1, "distances_Å": {"Ti–C": [2.414, 2.419, 2.419, 2.447, 2.448]}, "Hirshfeld_charge_e": -0.3, "Hirshfeld_spin": 0.06}, {"part": "Me", "count": 2, "distances_Å": {"Ti–C": 2.225}, "Hirshfeld_charge_e": -0.34, "Hirshfeld_spin": 0.03}], "angles_degrees": {"C–Ti–C": [85], "C–Ti–Cp": [107, 108], "Cp–Ti–Cp": [133]}, "zero_point_energy_eV": 6.512, "atoms_Å": "Ti 0.000 0.000 0.000; C 2.120 -1.102 0.453; C 1.516 -1.834 -0.593; C 0.327 -2.428 -0.086; C 0.200 -2.064 1.273; C 1.304 -1.238 1.605; H 3.018 -0.490 0.374; H 1.875 -1.892 -1.621; H -0.387 -3.024 -0.656; H -0.630 -2.317 1.932; H 1.460 -0.736 2.559; C -1.888 -0.245 -1.493; C -0.717 -0.490 -2.253; C 0.037 0.709 -2.313; C -0.691 1.707 -1.613; C -1.871 1.122 -1.109; H -2.653 -0.976 -1.228; H -0.425 -1.448 -2.683; H 1.009 0.839 -2.789; H -0.362 2.731 -1.442; H -2.612 1.616 -0.482; C -1.324 0.510 1.714; H -0.809 0.330 2.677; H -1.608 1.580 1.707; H -2.266 -0.080 1.731; C 1.186 1.767 0.648; H 0.545 2.659 0.790; H 1.677 1.577 1.622; H 1.985 2.048 -0.072"}}], "run_times": ["ωB97X-D3(BJ) relaxations of a neutral species, with its vibrations, and its single points in four functionals and with spin–orbit coupling, and its ions at that structure, its Hartree–Fock orbitals and its dipole in small fields, in PySCF, 2 runs (25 to 29 atoms): 5,945 to 6,716 s each on 16 vCPUs (Intel Xeon).", "search over the ions' shapes, conformers and spins, with the learned potential OrbMol-v2, 5 runs (4 to 29 atoms): 24 to 465 s each on 4 vCPUs (AMD EPYC, Intel Xeon).", "ωB97X-D3(BJ) relaxations of a cation, with its vibrations, and its single points in four functionals and with spin–orbit coupling, in PySCF, 2 runs (25 to 29 atoms): 1,599 to 4,378 s each on 16 vCPUs (AMD EPYC, Intel Xeon).", "ωB97X-D3(BJ) relaxations of an anion, with its vibrations, and its single points in four functionals and with spin–orbit coupling, in PySCF, 2 runs (25 to 29 atoms): 3,066 to 4,097 s each on 16 vCPUs (AMD EPYC, Intel Xeon).", "ωB97X-D3(BJ) relaxations of a neutral species, with its vibrations, and its single points in four functionals and with spin–orbit coupling, and its ions at that structure, its Hartree–Fock orbitals and its dipole in small fields, in PySCF (19 atoms): 1,789 s on 8 vCPUs (AMD EPYC).", "ωB97X-D3(BJ) relaxations of a cation, with its vibrations, and its single points in four functionals and with spin–orbit coupling, in PySCF (19 atoms): 903 s on 8 vCPUs (AMD EPYC).", "ωB97X-D3(BJ) relaxations of an anion, with its vibrations, and its single points in four functionals and with spin–orbit coupling, in PySCF (19 atoms): 2,738 s on 8 vCPUs (Intel Xeon).", "ωB97X-D3(BJ) relaxations of a neutral species, with its vibrations, and its single points in four functionals and with spin–orbit coupling, and its ions at that structure, its Hartree–Fock orbitals and its dipole in small fields, in PySCF, 2 runs (4 to 10 atoms): 35 to 519 s each on 4 vCPUs (AMD EPYC).", "ωB97X-D3(BJ) relaxations of a cation, with its vibrations, and its single points in four functionals and with spin–orbit coupling, in PySCF, 2 runs (4 to 10 atoms): 17 to 537 s each on 4 vCPUs (AMD EPYC).", "ωB97X-D3(BJ) relaxations of an anion, with its vibrations, and its single points in four functionals and with spin–orbit coupling, in PySCF, 2 runs (4 to 10 atoms): 29 to 441 s each on 4 vCPUs (AMD EPYC)."]}